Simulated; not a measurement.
{"formula": "BaAg5Sn2", "space_group": "Immm", "property": "orbital make-up of the electronic states", "method": {"name": "r²SCAN, with Löwdin's projections of the states", "program": "our DFT code", "known_error": "In our tests on 61 crystals, our DFT code and VASP agreed within 0.05 eV on a centre and 1 point on a share nine times in ten, but another choice of orbitals often changes a share by 10 to 60% of itself, and typically moves a centre by 0.1 eV, or by 0.3 for an early metal's d and 0.7 for a metal's p."}, "notes": ["Our DFT code projects the states on free atoms' orbitals, made orthogonal by Löwdin's method, and our own script averages over energy, so counts and shares are approximate.", "A shell's centre is the mean energy of the middle 80% of its filled states, over all its element's atoms, and its marks are the means around their 10% and 90% points. Its count includes its share of the bonds, so a formally empty shell has one too.", "Energies are from the Fermi level, and states are counted down to −12 eV, or −17 for Ba 5p, Sn 5s and Sn 5p. A shell may have gaps between its marks, so its centre is a mean and needn't be a level. Weight in a distant band can pull a mark far out, and the centre too.", "Densities of states are of both spins, and are converged to about 5%, except beside narrow peaks and in dips. Those at the Fermi level are averaged over about 0.1 eV, so beside a steep edge they take in its tail.", "The rest of the states lies in shells that aren't named, such as most elements' outer s, or in no orbital, as between the atoms. Most metals' empty p shells aren't projected on, so their neighbours' counts and shares take in part of that weight.", "The empty d shell of Ba is projected on for the shares, and not for the counts.", "The d shell of Ba is wide enough to take in part of the neighbours' states, so its weight at the Fermi level can be too high.", "These states are calculated without spin–orbit coupling, which would split Ba 5p and Sn 5p."], "structure": {"cell": {"a": 4.631, "b": 7.669, "c": 10.781}, "sites": [["Ba", "2a", 0, 0, 0], ["Ag", "2d", 0.5, 0, 0.5], ["Ag", "8l", 0, 0.1782, 0.3647], ["Sn", "4j", 0.5, 0, 0.249]], "relaxed_in": "r²SCAN", "starting_structure": "a calculated one from the Alexandria database"}, "values": {"filled_shells": {"Ba 5p": {"electrons_per_atom": 6.0, "centre_eV": -13.79, "lower_mark_eV": -13.9, "upper_mark_eV": -13.6}, "Ag 4d": {"electrons_per_atom": 9.8, "centre_eV": -4.81, "lower_mark_eV": -5.7, "upper_mark_eV": -3.9}, "Sn 5s": {"electrons_per_atom": 1.6, "centre_eV": -7.39, "lower_mark_eV": -8.8, "upper_mark_eV": -2.5}, "Sn 5p": {"electrons_per_atom": 3.4, "centre_eV": -2.4, "lower_mark_eV": -5.6, "upper_mark_eV": -0.4}}, "states_at_the_fermi_level_per_eV_per_atom": 0.35, "mean_states_per_eV_per_atom_in_ranges_from_the_fermi_level": {"−1.5 to 0 eV": 0.42, "−0.3 to 0 eV": 0.38, "0 to 0.3 eV": 0.35, "0 to 1.5 eV": 0.33}, "shares_at_the_fermi_level_percent": {"Sn 5p": 46, "Ba 5d": 19, "Ag 4d": 9, "Sn 5s": 3, "the rest": 23}, "states_at_the_fermi_level_per_eV_per_atom_of_its_element": {"Ba 5d": 0.52, "Ag 4d": 0.05, "Sn 5s": 0.04, "Sn 5p": 0.64}}, "ground_state": {"method": "r²SCAN", "program": "our DFT code", "energy_above_hull_meV_per_atom": 95, "magnetic_order": "none"}, "notes_on_the_results": {"notes": ["Within 1.5 eV of the Fermi level the density of states, per eV and atom and averaged over about 0.1 eV, is highest (0.51) at −1.05 eV. It stays above half of that from −2.58 to +1.43 eV, which reaches beyond those 1.5 eV. Within 1.5 eV of the Fermi level it is lowest (0.25) at the upper end of that range."]}, "run_times": {"this_property": ["Our DFT code, r²SCAN single point with density of states, 2 runs (8 atoms, 9×9×9 k-mesh, 17×17×17 k-mesh for the density of states): 45 to 57 s each on 16 vCPUs (AMD EPYC).", "Of these, the runs added for the analysis of the shells (methods run: r²SCAN) used 15 vCPU-minutes.", "Of these, the runs added for the analysis of the Fermi level (methods run: r²SCAN) used 12 vCPU-minutes.", "A calculation may also rest on runs that weren't added for it."]}}